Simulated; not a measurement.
{"formula": "BaGaAl", "space_group": "P4/nmm", "property": "electric field gradients and quadrupole couplings", "method": {"name": "r²SCAN", "program": "dft", "known_error": "In our tests on 74 crystals, 83 quadrupole couplings of various elements lay typically 10% from the measured ones, and within 25% four times in five, though small ones can be far off."}, "notes": ["The gradients are for atoms at rest. Vzz is the tensor's principal value of largest size. A coupling is the size of eQVzz/h, for the isotope's tabulated quadrupole moment Q (Stone, IAEA, INDC(NDS)-0833, 2021)."], "caution": "Some of these results are doubtful; see the notes after them.", "structure": {"origin_choice": 2, "cell": {"a": 4.494, "c": 8.287}, "sites": [["Ba", "2c", 0.25, 0.25, 0.3196], ["Ga", "2c", 0.25, 0.25, 0.8131], ["Al", "2a", 0.75, 0.25, 0]], "relaxed_in": "r²SCAN", "starting_structure": "a calculated one from the Alexandria database"}, "values": {"sites": {"Ba": {"Vzz_1e21_V_per_m2": 3.96, "asymmetry": 0.0, "isotope": "137Ba", "quadrupole_coupling_size_MHz": 22.6, "highest_NQR_line_MHz": 11.3}, "Ga": {"Vzz_1e21_V_per_m2": -0.23, "asymmetry": 0.0, "isotope": "69Ga", "quadrupole_coupling_size_MHz": 0.933, "highest_NQR_line_MHz": 0.467}, "Al": {"Vzz_1e21_V_per_m2": -1.65, "asymmetry": 0.0, "Vzz_axis": "along c", "isotope": "27Al", "quadrupole_coupling_size_MHz": 5.85, "highest_NQR_line_MHz": 1.76}}}, "ground_state": {"method": "r²SCAN", "program": "dft", "energy_above_hull_meV_per_atom": 0, "magnetic_order": "none"}, "notes_on_the_results": {"notes": ["By Löwdin's projections, Al's p orbital along the axis of Vzz holds 0.71 electrons, and the two across it 0.61 each on average. These counts move charge from anions to cations, so they compare only between sites with like neighbours, and to about 0.03 electron. In our tests an imbalance of under 0.2 electron followed the gradient poorly.", "At Ba and Ga, a coarser mesh of k-points may change the gradient by up to a quarter, or by 0.04 × 10²¹ V/m² where it is small.", "The remaining notes are on the crystal's structure and ground state.", "Learned potentials relaxed some other structures of this formula and put them higher, and DFT didn't calculate them, so one may still be lower."]}, "run_times": {"this_property": ["r²SCAN single point with electric field gradients (6 atoms, 2,268 k-points): 8 s on 16 vCPUs (AMD EPYC).", "r²SCAN single point with electric field gradients (6 atoms, 1,152 k-points): 12 s on 4 vCPUs (AMD EPYC).", "r²SCAN single point (6 atoms, 512 k-points): 10 s on 4 vCPUs (AMD EPYC).", "Together these used 3.6 vCPU-minutes."]}}